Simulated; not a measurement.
{"formula": "Nb6NiRu5", "space_group": "C2/m", "property": "electric field gradients and quadrupole couplings", "method": {"name": "r²SCAN", "program": "our DFT code", "known_error": "In our tests on 74 crystals, 83 quadrupole couplings of various elements lay typically 10% from the measured ones, and within 25% four times in five, though small ones can be far off."}, "notes": ["The gradients are for atoms at rest. Vzz is the tensor's principal value of largest size. A coupling is the size of eQVzz/h, for the isotope's tabulated quadrupole moment Q (Stone, IAEA, INDC(NDS)-0833, 2021). A site's number counts its element's sites in the structure's order.", "The gradient at Ni is less sure than the known error says. In our repeats of gradients over 0.3 × 10²¹ V/m² that passed our other checks, our DFT code's and VASP's sizes differed by over a quarter at 17 of 48 sites of Ni and 12 of 44 of Ir, against 4% of all others."], "caution": "Some of these results are doubtful; see the notes after them.", "values": {"sites": {"Nb1": {"Vzz_1e21_V_per_m2": -1.56, "asymmetry": 0.06, "Vzz_axis": "at 89° to its shortest bond (to Ni)", "isotope": "93Nb", "quadrupole_coupling_size_MHz": 12.0, "highest_NQR_line_MHz": 2.01}, "Nb2": {"Vzz_1e21_V_per_m2": -0.9, "asymmetry": 0.64, "Vzz_axis": "at 39° to its shortest bond (to Ru)", "isotope": "93Nb", "quadrupole_coupling_size_MHz": 6.95, "highest_NQR_line_MHz": 1.12}, "Ni": {"Vzz_1e21_V_per_m2": -2.01, "asymmetry": 0.39, "isotope": "61Ni", "quadrupole_coupling_size_MHz": 7.89, "highest_NQR_line_MHz": 4.05}, "Ru1": {"Vzz_1e21_V_per_m2": -9.38, "asymmetry": 0.0, "isotope": "101Ru", "quadrupole_coupling_size_MHz": 104, "highest_NQR_line_MHz": 31.3}, "Ru2": {"Vzz_1e21_V_per_m2": 1.55, "asymmetry": 0.94, "isotope": "101Ru", "quadrupole_coupling_size_MHz": 17.3, "highest_NQR_line_MHz": 4.61}, "Ru3": {"Vzz_1e21_V_per_m2": -2.75, "asymmetry": 0.66, "isotope": "101Ru", "quadrupole_coupling_size_MHz": 30.5, "highest_NQR_line_MHz": 8.54}}}, "structure": {"cell": {"a": 13.604, "b": 6.112, "c": 4.547, "beta": 100.3}, "sites": [["Nb", "4g", 0, 0.2464, 0], ["Nb", "8j", 0.1598, 0.2515, 0.6996], ["Ni", "2c", 0, 0, 0.5], ["Ru", "2d", 0, 0.5, 0.5], ["Ru", "4i", 0.1705, 0, 0.2143], ["Ru", "4i", 0.3233, 0, 0.7921]], "relaxed_in": "r²SCAN", "starting_structure": "a calculated one from the Alexandria database"}, "ground_state": {"method": "r²SCAN", "program": "our DFT code", "energy_above_hull_meV_per_atom": 67, "magnetic_order": "none"}, "notes_on_the_results": {"notes": ["At Nb2, a coarser mesh of k-points changes the gradient by 8%.", "By Löwdin's projections, Nb1's d orbitals hold 4.28 electrons, and dxy + dx²−y² − (dxz + dyz)/2 − dz² is −0.11, with z along the axis of Vzz; Nb2's d orbitals hold 4.18 electrons, and dxy + dx²−y² − (dxz + dyz)/2 − dz² is +0.05, with z along the axis of Vzz. These counts move charge from anions to cations, so they compare only between sites with like neighbours, and to about 0.03 electron. A positive imbalance makes Vzz more positive, but uneven p orbitals, which aren't counted, often outweigh it.", "At Ni, Ru1, Ru2 and Ru3, a coarser mesh of k-points may change the gradient by up to a quarter, or by 0.04 × 10²¹ V/m² where it is small.", "Where the asymmetry is near 1, Vzz's sign and axis say little."]}, "run_times": {"this_property": ["Our DFT code, r²SCAN single point with electric field gradients, 2 runs (12 atoms): 26 s (1,050 k-points) and 29 s (512 k-points) on 16 vCPUs.", "Our DFT code, r²SCAN single point (12 atoms, 512 k-points): 20 s on 16 vCPUs (AMD EPYC).", "Together these used 20 vCPU-minutes."]}}